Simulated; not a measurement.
{"formula": "LaOs2", "space_group": "P6_3/mmc", "property": "an error bar on a formation energy", "method": {"name": "BEEF-vdW's ensemble, starting from the crystal as relaxed in r²SCAN", "program": "VASP 6.6.1", "settings": {"compare": "elements"}, "run_in": "BEEF-vdW", "as_run": ["Energies in BEEF-vdW, by VASP. Each spread is one standard deviation over its ensemble of functionals, with the structures and densities held.", "The crystal was relaxed again in BEEF-vdW, without spin, as its ground state had no moments, and its volume grew by 2.0%."], "by_quantity": ["formation energy: BEEF-vdW, with its ensemble's spread"], "in_general": "The crystal, its elements and competing phases are relaxed in BEEF-vdW, which has an ensemble of variants (Wellendorff et al., 2012). All variants are GGAs with the same dispersion, so their spread misses shared errors. Of our 124 nonmagnetic compounds, 65% had a measured enthalpy within one spread. BEEF-vdW's formation enthalpies averaged 0.18 eV per atom too shallow for insulators, 0.12 for carbides, nitrides and borides, and about right for intermetallics. VASP gives the energies, their parts, forces and stresses, and ASE makes the ensemble's members from the parts. Our own scripts step the structures to their minima, take differences between phases, and work out the members' spread and shares."}, "notes": ["Energies in BEEF-vdW, by VASP. Each spread is one standard deviation over its ensemble of functionals, with the structures and densities held.", "It wasn't set against any competing phase."], "values": {"formation_energy_in_BEEF-vdW_in_eV_per_atom": -0.066, "spread_of_the_formation_energy_over_BEEF-vdW's_ensemble_in_eV_per_atom": 0.153}, "structure": {"cell": {"a": 5.341, "c": 9.314}, "sites": [["La", "4f", "1/3", "2/3", 0.0651], ["Os", "2a", 0, 0, 0], ["Os", "6h", 0.831, 0.662, 0.25]], "relaxed_in": "r²SCAN", "starting_structure": "a calculated one from the Materials Project"}, "notes_on_the_results": {"notes": ["The crystal was relaxed again in BEEF-vdW, without spin, as its ground state had no moments, and its volume grew by 2.0%.", "Formation energy: −0.066 eV per atom, with a spread of 0.153, from double hcp La (space group P6_3/mmc) and hcp Os (space group P6_3/mmc)."], "on_the_method": {"uncertainty_of_the_calculation": {"formation energy": "0.15 eV per atom"}}}, "run_times": {"this_calculation": ["VASP, BEEF-vdW single point, 2 runs (12 atoms): 41 s (32 k-points, light settings) and 3.8 min (320 k-points) on 16 vCPUs.", "The learned potential PET-OMat, finite-difference Hessian to precondition DFT's relaxation (12 atoms): 13 s on 4 vCPUs (AMD EPYC).", "VASP, BEEF-vdW relaxation (12 atoms, 144 k-points, 4 steps): 7.3 min on 16 vCPUs (AMD EPYC).", "VASP, BEEF-vdW single point with its error ensemble, 3 runs: from 30 s (2 atoms, 4,332 k-points) to 2.5 min (12 atoms, 320 k-points) on 16 vCPUs, summing to 5.0 min.", "Together these used 4.5 vCPU-hours."]}}